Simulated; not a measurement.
{"formula": "SiO2", "space_group": "I4/mmm", "property": "refractive index and optical absorption", "method": {"name": "r²SCAN by independent particles, moved to HSE06's gap, without excitons, local fields, phonons or spin–orbit coupling", "program": "dft", "known_error": "In our tests on 54 crystals with direct gaps over 1.2 eV, it missed the refractive index measured below the gap by 3% on average, while Abbe numbers were about a quarter too high, and absorption near the edge was often only half the measured."}, "notes": ["The onsets share the error of HSE06's gap. In our tests on 19 crystals other than halides to which it gave over 6 eV, HSE06 missed the measured gap, mostly an edge of absorption, by 0.65 eV on average, and was usually too narrow.", "The remaining notes are on the crystal's structure and ground state.", "The gap in r²SCAN is typically 20 to 30% too narrow, by our tests."], "caution": "The crystal's structure or ground state is in some doubt; see the notes after the results.", "structure": {"cell": {"a": 13.04, "c": 5.248}, "sites": [["Si", "16l", 0.1187, 0.2897, 0], ["O", "8h", 0.1865, 0.1865, 0], ["O", "8i", 0.2571, 0, 0], ["O", "16k", 0.143, 0.643, 0.25]], "relaxed_in": "r²SCAN", "starting_structure": "a calculated one from the Alexandria database"}, "values": {"refractive_index_at_long_wavelengths": 1.38, "electronic_permittivity": 1.89, "refractive_index_at_589_nm": 1.38, "birefringence_at_long_wavelengths": 0.0, "birefringence_at_589_nm": 0.0, "abbe_number": 87, "onset_of_direct_absorption_at_1_per_μm_eV": 9.16, "onset_above_band_gap_eV": 1.91, "onset_of_direct_absorption_at_10_per_μm_eV": 9.51, "direct_absorption_at_589_nm_per_μm": 0, "efficiency_of_an_ideal_solar_cell_0.5_μm_thick_by_direct_absorption_percent": 0.0}, "measured": ["Measured on SiO2 (phase not stated): electronic permittivity 2.3 (from n squared).", "Measured on SiO2 (α-quartz, P3121): electronic permittivity 2.4.", "Measured on SiO2 (amorphous): electronic permittivity 2.15 (high-frequency dielectric constant).", "Measured on SiO2 (quartz, P3121): refractive index 1.555 (average index).", "Measured on SiO2 (quartz): refractive index 1.544 (at 589 nm, uniaxial crystal).", "Measured on SiO2 (quartz): refractive index 1.544 (white light).", "Measured on SiO2 (phase not stated): size of the birefringence 0.009.", "Measured on SiO2 (quartz, P3121): size of the birefringence 0.009 (amethyst quartz)."], "ground_state": {"method": "r²SCAN", "program": "dft", "energy_above_hull_meV_per_atom": 18, "magnetic_order": "none"}, "notes_on_the_results": {"notes": ["Every transition is moved up by 1.00 eV, which makes the least direct gap 7.26 eV, as in HSE06. That is also its band gap.", "The transition across r²SCAN's least direct gap, at Γ, is forbidden or nearly so: its Kane energy 2|p|²/m is under 0.01 eV. The first transition at that point whose mean Kane energy is 1 eV or more lies 1.90 eV higher.", "Direct absorption that is under 1 per μm, but can still matter in a thick piece, begins at the least direct gap of 7.26 eV.", "The polarisations' onsets lie close together: their spread, from where one reaches 1 per μm to where all do, is 0.02 eV.", "Up to 14 eV, the mean ε₂, smoothed by 0.1 eV, has a peak of 2.3 at 11.7 eV.", "The remaining notes are on the crystal's structure and ground state.", "The crystal lies 18 meV per atom above another structure of this formula, a measured one (COD 9005017) in space group P3_221."]}, "run_times": {"this_property": ["HSE06 single point with band energies (24 atoms, 24 k-points, bands at 1 k-point): 18 s on 16 vCPUs (Intel Xeon).", "r²SCAN single point with independent-particle optics (24 atoms, 48 k-points, 12-point k-mesh for the optics, 158 bands, k·p interpolation between the k-points): 62 s on 4 vCPUs (Intel Xeon).", "r²SCAN single point with independent-particle optics (24 atoms, 48 k-points, 1 k-point for the optics, 58 empty bands): 26 s on 4 vCPUs (Intel Xeon).", "Together these used 11 vCPU-minutes."]}}